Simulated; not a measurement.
{"formula": "Cr2CoNi", "space_group": "Pmmm", "property": "magnetic ground state among collinear orders", "method": {"name": "r²SCAN", "program": "dft", "known_error": "On metals of V to Ni other than oxides and halides in our tests, it told rightly whether a magnet has a net moment or is an antiferromagnet in 82 of 96, made strong magnets' net moments 14% too large on average, and gave moments to 13 of 22 that have no magnetic order. Its competing phases and elements may have used any of our builds. Put on one zero, their energies agreed within 0.13 meV per atom in nine of ten, but about one magnetic run in fifty ended in another state."}, "notes": ["The moments are spins alone, and a site's is that within a sphere whose radius is about 0.4 of its atom's shortest bond.", "A label such as Cr1 counts that element's sites, in the structure's order.", "Moments that are too large can reverse the polarisation's sign, as they do in iron.", "r²SCAN puts the magnetic metals Cr, Fe and Co too low in energy beside many of their compounds, so one that has been made can seem unstable, most of all where that element is among its competing phases.", "In our tests r²SCAN made most magnetic metals' net moments too large, a few by over half. A weak moment can be several times too large, and even a large one may not be real.", "r²SCAN's large moments on Cr made several metals' volumes over 5% too large in our tests."], "caution": "Some of these results are doubtful; see the notes after them.", "structure": {"cell": {"a": 3.582, "b": 3.584, "c": 3.658}, "sites": [["Cr", "1a", 0, 0, 0], ["Cr", "1g", 0, 0.5, 0.5], ["Co", "1d", 0.5, 0, 0.5], ["Ni", "1f", 0.5, 0.5, 0]], "relaxed_in": "r²SCAN", "starting_structure": "a calculated one from the Alexandria database"}, "values": {"magnetic_order": "ferrimagnetic", "kind_of_order_is_decided_in_this_method": false, "net_moment_μB_per_formula_unit": 1.22, "magnetisation_T": 0.3, "site_moments_μB": {"Cr1": 2.49, "Cr2": -2.59, "Co": 1.39, "Ni": 0.05}, "spin_polarisation_at_fermi_level_percent": -9, "list_of_orders": [{"order": "the ground state's order (spins opposed in all of the Co–Cr2 pairs at 2.53 Å, none of the Co–Cr1 pairs at 2.56 Å and all of the Cr1–Cr2 pairs at 2.56 Å)", "energy_meV_per_magnetic_atom": 0}, {"order": "spins opposed in none of the Co–Cr2 pairs at 2.53 Å, all of the Co–Cr1 pairs at 2.56 Å and all of the Cr1–Cr2 pairs at 2.56 Å", "energy_meV_per_magnetic_atom": 4.5}, {"order": "spins opposed in half of the Co–Cr2 pairs at 2.53 Å, half of the Co–Cr1 pairs at 2.56 Å and all of the Cr1–Cr2 pairs at 2.56 Å", "energy_meV_per_magnetic_atom": 95}]}, "ground_state": {"method": "r²SCAN", "program": "dft", "energy_above_hull_meV_per_atom": 135}, "notes_on_the_results": {"notes": ["By their coarse meshes of k-points, the list's energies can be several meV off.", "The polarisation is averaged over about 0.1 eV, and is negative since it favours the minority spin.", "The crystal's relaxation moved far from the starting structure.", "The crystal's structure is within 0.1 Å of space group P4/mmm.", "The crystal's relaxation began in space group Pmm2 with 4 atoms in the primitive cell, and ended within 0.03 Å of the higher symmetry of space group Pmmm.", "The magnetic order is undecided, since the lowest states are too close to rank with confidence. One of them has opposed spins and no net moment, and the values are for another. Spins are opposed in all of the Co–Cr2 pairs at 2.53 Å and in none of the Co–Cr1 pairs at 2.56 Å.", "This is the lowest state found from 20 collinear starts. The list's distances and energies, per Cr or Co atom, are from rougher runs with fewer k-points, on the structure relaxed from parallel spins. Some spins of a parallel start turned over by themselves, so there is no relaxed parallel state to compare with. The list leaves out further states, from +148 up."]}}